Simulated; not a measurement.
{"material": "MgRh on 6H-SiC(0001)", "family": "contacts to silicon carbide", "design": {"semiconductor": "6H-SiC", "face": "(0001)", "contact": "MgRh"}, "name": "MgRh on 6H-SiC(0001)", "semiconductor": "6H-SiC", "semiconductor_face": "(0001)", "contact": "MgRh", "contact_structure": "relaxed from COD 1539836", "contact_space_group": "Pm-3m", "spin": "none, so any magnetic order is left out", "terminating_element": null, "segregated_element": null, "method": "Periodic cells of alternating semiconductor and contact, each with two interfaces and its own orientation of the contact, which takes the strain. The learned potential PET-MAD chose each cell's endings and arrangement. Our DFT code then relaxed all but the semiconductor's middle in r²SCAN (PAW, 480 eV). A barrier joins r²SCAN's Fermi level to the bulk's HSE06 band edges through the electrostatic potential in that middle, with spin–orbit coupling in the valence edge. It is the named face's, and the interface energy is the mean of that face's and the opposite one's. The interface energy is against the bulk semiconductor and the strained contact, whose strain energy is the learned potential's, at the chemical potentials given, which are in the middle of any range that is left free, and against the pure element for any added atoms. That with no reservoir has each cell at the potentials that favour it least, of those that the two crystals allow. A relaxation has settled once its forces are under 0.12 eV/Å and the next step promises under 0.03 eV, or once they are under 0.35 eV/Å and two steps have gained under 0.03 eV.", "check_against_measurements": {"summary": "This method failed its comparison with measurements on such contacts. Against 8 published barriers of cleanly laid or reacted contacts on bare 6H-SiC, it was 0.39 eV off (root mean square), and 0.18 eV too high on average. Seven more, on oxygen-covered 3C-SiC, were 0.71 eV too low. Over all 15, the difference between two contacts was 0.51 eV off, which is worse than the 0.41 eV of predicting none, and had the right sign in only 12 of 23 pairs that differ by 0.2 eV or more. Most compounds, and interface energies, are unchecked. The calculated gaps are 0.11 to 0.14 eV under the measured ones in Hara's thesis (Kyoto University). So these values are this method's, and aren't known to be a real contact's.", "properties": {}}, "notes": ["on this polar face the barrier is rough, as the potential's slope in the semiconductor's middle is followed in a straight line to the face", "every interface is clean and at 0 K; the search lets the outer 3 to 4 Å of each crystal mix, which for a reactive metal can take up most or all of the contact, as that may be only 11 Å thick", "the search is short and can miss the lowest arrangement, and the barriers have no image lowering or band bending", "the k-mesh is shifted to leave out the zone's centre, so states at a band's very edge aren't sampled; a negative barrier means that the Fermi level lies in the band, and its size is rough", "VASP supplied the band edges' small steps from the k-mesh to the true extrema, and the spin–orbit shift", "the search could add or remove outer atoms, so the element that meets the contact needn't be the one that usually ends this face"], "caution": "Some of these results are doubtful; see the notes after them.", "electron_barrier_eV": 1.28, "hole_barrier_eV": 1.63, "hse06_band_gap_eV": 2.91, "interface_energy_J_per_m2": 1.16, "interface_energy_with_no_reservoir_J_per_m2": 1.55, "values_are": "means over the cells", "cells_without_a_result": 0, "barrier_standard_error_eV": 0.27, "barrier_standard_error_is": "from the 0.27 eV by which such a contact's cells usually scatter", "chemical_potentials_against_the_elements_eV": {"Si": -0.36, "C": -0.36, "Mg": -0.47, "Rh": -0.47}, "cells": [{"contact_face": "(111)", "contact_strains_percent": [5.6, 5.6], "area_angstrom2": 73.8, "formula": "C72Mg29Rh30Si81", "electron_barrier_eV": 1.28, "hole_barrier_eV": 1.63, "interface_energy_J_per_m2": 1.16, "rough_electron_barrier_at_the_opposite_face_eV": 1.69, "k_mesh": [4, 4, 1], "largest_force_eV_per_angstrom": 0.102, "relaxation_settled": true, "thickest_mixed_layer_angstrom": 1.8, "contact_atoms": 59, "contact_atoms_over_3.6_angstrom_from_the_semiconductors": 36, "structure_from_the_learned_potential": {"lattice_angstrom": [[9.23, 0.0, 0.0], [-4.615, 7.993, 0.0], [5.463, -3.914, 35.207]], "species": ["Mg", "Mg", "Mg", "Mg", "Rh", "Rh", "Rh", "Mg", "Mg", "Mg", "Mg", "Rh", "Rh", "Rh", "Rh", "Rh", "Si", "Si", "Si", "Si", "Si", "Rh", "Si", "Si", "Si", "Si", "Mg", "C", "C", "C", "C", "C", "C", "C", "C", "C", "Si", "Si", "Si", "Si", "Si", "Si", "Si", "Si", "Si", "C", "C", "C", "C", "C", "C", "C", "C", "C", "Si", "Si", "Si", "Si", "Si", "Si", "Si", "Si", "Si", "C", "C", "C", "C", "C", "C", "C", "C", "C", "Si", "Si", "Si", "Si", "Si", "Si", "Si", "Si", "Si", "C", "C", "C", "C", "C", "C", "C", "C", "C", "Si", "Si", "Si", "Si", "Si", "Si", "Si", "Si", "Si", "C", "C", "C", "C", "C", "C", "C", "C", "C", "Si", "Si", "Si", "Si", "Si", "Si", "Si", "Si", "Si", "C", "C", "C", "C", "C", "C", "C", "C", "C", "Si", "Si", "Si", "Si", "Si", "Si", "Si", "Si", "Si", "C", "C", "C", "C", "C", "C", "C", "C", "C", "Si", "Si", "Si", "Si", "Si", "Si", "Si", "Si", "Si", "C", "C", "C", "C", "C", "C", "C", "C", "C", "Si", "Si", "Si", "Si", "Si", "Si", "Si", "Si", "Si", "Rh", "Rh", "Mg", "Mg", "Mg", "Mg", "Rh", "Rh", "Rh", "Mg", "Mg", "Mg", "Mg", "Rh", "Rh", "Rh", "Rh", "Mg", "Mg", "Mg", "Mg", "Rh", "Rh", "Rh", "Rh", "Mg", "Mg", "Mg", "Mg", "Rh", "Rh", "Rh", "Rh", "Mg", "Mg", "Mg", "Mg", "Rh", "Rh", "Rh", "Rh"], "cartesian_positions_angstrom": [[3.045, 5.283, -14.262], [-1.665, 5.28, -14.118], [5.242, 1.235, -14.119], [0.719, 1.232, -14.116], [3.011, 7.961, -13.362], [5.212, 3.914, -13.292], [-1.525, 7.881, -12.979], [5.221, 6.567, -12.603], [0.816, 6.254, -12.54], [7.443, 2.573, -12.407], [2.736, 2.76, -12.409], [3.072, 5.344, -11.449], [4.938, 1.535, -11.277], [-2.069, 5.531, -11.3], [0.804, 0.872, -11.257], [0.328, 3.711, -11.169], [3.223, 7.834, -11.156], [5.132, 3.979, -11.049], [-0.589, 7.368, -10.715], [2.967, 1.453, -9.918], [-2.747, 7.299, -9.869], [1.522, 7.188, -9.729], [1.568, 4.834, -9.705], [-1.538, 4.092, -9.692], [-0.356, 1.969, -9.695], [6.436, 1.831, -9.587], [4.302, 5.954, -9.346], [3.059, 1.771, -7.997], [-3.094, 7.087, -7.968], [1.554, 4.432, -7.859], [-1.525, 4.428, -7.844], [-0.039, 1.795, -7.853], [0.067, 7.102, -7.863], [3.04, 7.082, -7.826], [4.6, 4.478, -7.792], [6.154, 1.807, -7.756], [-1.501, 7.978, -7.344], [4.588, 2.713, -7.302], [1.538, 2.653, -7.295], [9.198, 0.004, -7.288], [0.018, 5.352, -7.254], [6.146, 5.306, -7.249], [6.158, -0.002, -7.2], [3.062, 5.316, -7.158], [7.683, 2.681, -7.142], [0.003, -0.005, -5.375], [7.693, 2.671, -5.29], [6.164, 5.336, -5.346], [-1.537, 7.989, -5.405], [1.539, 2.657, -5.379], [0.001, 5.325, -5.347], [1.542, 8.0, -5.307], [4.596, 2.661, -5.365], [3.063, 5.328, -5.29], [3.075, 7.111, -4.712], [6.137, 1.779, -4.713], [4.615, 4.436, -4.726], [-3.069, 7.109, -4.737], [0.007, 1.771, -4.721], [-1.533, 4.452, -4.707], [0.001, 7.107, -4.73], [3.076, 1.769, -4.74], [1.531, 4.431, -4.715], [3.077, 7.105, -2.831], [6.153, 1.776, -2.831], [4.615, 4.441, -2.831], [-3.077, 7.105, -2.831], [0.0, 1.776, -2.831], [-1.538, 4.441, -2.831], [0.0, 7.105, -2.831], [3.077, 1.776, -2.831], [1.538, 4.441, -2.831], [1.538, 6.217, -2.204], [4.615, 0.888, -2.204], [3.077, 3.553, -2.204], [4.615, 6.217, -2.204], [7.692, 0.888, -2.204], [6.153, 3.553, -2.204], [-1.538, 6.217, -2.204], [1.538, 0.888, -2.204], [0.0, 3.553, -2.204], [1.538, 6.217, -0.317], [4.615, 0.888, -0.317], [3.077, 3.553, -0.317], [4.615, 6.217, -0.317], [7.692, 0.888, -0.317], [6.153, 3.553, -0.317], [-1.538, 6.217, -0.317], [1.538, 0.888, -0.317], [0.0, 3.553, -0.317], [0.0, 0.0, 0.314], [7.692, 2.664, 0.314], [6.153, 5.329, 0.314], [-1.538, 7.993, 0.314], [1.538, 2.664, 0.314], [0.0, 5.329, 0.314], [1.538, 7.993, 0.314], [4.615, 2.664, 0.314], [3.077, 5.329, 0.314], [0.0, 0.0, 2.206], [7.692, 2.664, 2.206], [6.153, 5.329, 2.206], [-1.538, 7.993, 2.206], [1.538, 2.664, 2.206], [0.0, 5.329, 2.206], [1.538, 7.993, 2.206], [4.615, 2.664, 2.206], [3.077, 5.329, 2.206], [1.538, 6.217, 2.831], [4.615, 0.888, 2.831], [3.077, 3.553, 2.831], [4.615, 6.217, 2.831], [7.692, 0.888, 2.831], [6.153, 3.553, 2.831], [-1.538, 6.217, 2.831], [1.538, 0.888, 2.831], [0.0, 3.553, 2.831], [1.539, 6.21, 4.732], [4.608, 0.893, 4.732], [3.07, 3.549, 4.726], [4.62, 6.215, 4.708], [7.698, 0.892, 4.732], [6.153, 3.558, 4.708], [-1.543, 6.215, 4.708], [1.538, 0.897, 4.726], [0.007, 3.549, 4.726], [3.09, 7.098, 5.336], [6.153, 1.791, 5.336], [4.607, 4.437, 5.329], [-3.077, 7.115, 5.33], [0.01, 1.783, 5.378], [-1.531, 4.437, 5.328], [-0.013, 7.099, 5.335], [3.066, 1.783, 5.379], [1.539, 4.429, 5.378], [-1.529, 4.436, 7.203], [4.605, 4.437, 7.204], [-3.077, 7.119, 7.204], [6.152, 1.804, 7.222], [3.099, 7.092, 7.222], [-0.022, 7.093, 7.221], [1.538, 4.422, 7.299], [3.059, 1.787, 7.3], [0.017, 1.788, 7.299], [1.538, 7.995, 7.726], [-3.077, 5.331, 7.768], [-0.011, 5.309, 7.881], [3.086, 5.309, 7.882], [3.054, 0.002, 7.883], [0.022, 0.003, 7.882], [4.601, 2.686, 7.882], [-1.526, 2.685, 7.881], [1.538, 2.666, 8.04], [1.537, 7.994, 9.552], [6.152, 5.33, 9.579], [-0.029, 5.308, 9.803], [3.102, 5.31, 9.804], [4.609, 2.7, 9.804], [-1.572, 7.981, 9.806], [-4.584, 7.982, 9.803], [-1.535, 2.7, 9.802], [1.537, 2.666, 10.035], [0.024, 7.12, 10.188], [3.051, 7.121, 10.189], [6.153, 1.748, 10.186], [-1.654, 4.509, 10.461], [4.728, 4.509, 10.461], [-3.078, 6.972, 10.465], [3.178, 1.718, 10.634], [1.537, 4.563, 10.631], [-0.102, 1.72, 10.63], [1.538, 7.996, 11.79], [-3.078, 5.341, 12.459], [1.535, 2.67, 12.506], [6.137, 2.64, 12.638], [-0.738, 6.704, 12.658], [3.81, 6.688, 12.658], [3.784, 1.385, 13.017], [1.534, 5.267, 13.009], [-0.722, 1.38, 13.001], [1.536, 0.036, 13.977], [3.82, 3.998, 14.014], [-0.755, 4.001, 13.959], [1.526, 8.001, 14.33], [3.855, 6.668, 15.097], [6.147, 2.692, 15.073], [-0.791, 6.662, 15.099], [1.534, 2.678, 14.958], [3.819, 1.361, 15.842], [1.54, 5.312, 15.84], [-0.743, 1.361, 15.792], [-3.085, 5.337, 15.718], [6.161, 0.012, 16.841], [3.87, 4.024, 16.69], [1.533, -0.021, 16.629], [-0.795, 4.021, 16.606], [1.549, 2.676, 17.54], [-0.76, 6.679, 17.653], [6.147, 2.682, 17.617], [3.848, 6.66, 17.652], [3.884, 1.345, 18.491], [1.558, 5.361, 18.495], [-0.796, 1.325, 18.404], [-3.079, 5.334, 18.428], [-0.75, 4.009, 19.191], [1.549, 0.013, 19.234], [3.853, 4.002, 19.374], [6.151, 0.01, 19.483], [1.554, 2.668, 20.106], [-0.838, 6.632, 20.241], [6.187, 2.742, 20.18], [3.894, 6.643, 20.232]]}, "structure_relaxed_in_r2scan": {"lattice_angstrom": [[9.23, 0.0, 0.0], [-4.615, 7.993, 0.0], [5.5, -3.939, 35.209]], "species": ["Mg", "Mg", "Mg", "Mg", "Rh", "Rh", "Rh", "Mg", "Mg", "Mg", "Mg", "Rh", "Rh", "Rh", "Rh", "Rh", "Si", "Si", "Si", "Si", "Si", "Rh", "Si", "Si", "Si", "Si", "Mg", "C", "C", "C", "C", "C", "C", "C", "C", "C", "Si", "Si", "Si", "Si", "Si", "Si", "Si", "Si", "Si", "C", "C", "C", "C", "C", "C", "C", "C", "C", "Si", "Si", "Si", "Si", "Si", "Si", "Si", "Si", "Si", "C", "C", "C", "C", "C", "C", "C", "C", "C", "Si", "Si", "Si", "Si", "Si", "Si", "Si", "Si", "Si", "C", "C", "C", "C", "C", "C", "C", "C", "C", "Si", "Si", "Si", "Si", "Si", "Si", "Si", "Si", "Si", "C", "C", "C", "C", "C", "C", "C", "C", "C", "Si", "Si", "Si", "Si", "Si", "Si", "Si", "Si", "Si", "C", "C", "C", "C", "C", "C", "C", "C", "C", "Si", "Si", "Si", "Si", "Si", "Si", "Si", "Si", "Si", "C", "C", "C", "C", "C", "C", "C", "C", "C", "Si", "Si", "Si", "Si", "Si", "Si", "Si", "Si", "Si", "C", "C", "C", "C", "C", "C", "C", "C", "C", "Si", "Si", "Si", "Si", "Si", "Si", "Si", "Si", "Si", "Rh", "Rh", "Mg", "Mg", "Mg", "Mg", "Rh", "Rh", "Rh", "Mg", "Mg", "Mg", "Mg", "Rh", "Rh", "Rh", "Rh", "Mg", "Mg", "Mg", "Mg", "Rh", "Rh", "Rh", "Rh", "Mg", "Mg", "Mg", "Mg", "Rh", "Rh", "Rh", "Rh", "Mg", "Mg", "Mg", "Mg", "Rh", "Rh", "Rh", "Rh"], "cartesian_positions_angstrom": [[3.013, 5.294, -14.258], [-1.702, 5.304, -14.102], [5.211, 1.255, -14.134], [0.682, 1.244, -14.096], [2.962, 7.979, -13.35], [5.192, 3.926, -13.335], [-1.522, 7.893, -12.956], [5.174, 6.592, -12.636], [0.808, 6.314, -12.539], [7.369, 2.59, -12.391], [2.728, 2.749, -12.38], [3.062, 5.361, -11.475], [4.929, 1.569, -11.271], [-2.19, 5.527, -11.269], [0.848, 0.843, -11.229], [0.298, 3.716, -11.194], [3.229, 7.863, -11.143], [5.056, 3.977, -11.098], [-0.624, 7.374, -10.711], [2.981, 1.434, -9.88], [-2.74, 7.289, -9.808], [1.505, 7.163, -9.752], [1.584, 4.788, -9.718], [-1.463, 4.164, -9.693], [-0.339, 1.969, -9.714], [6.43, 1.705, -9.582], [4.304, 5.947, -9.352], [3.064, 1.763, -7.983], [-3.083, 7.09, -7.938], [1.564, 4.429, -7.867], [-1.514, 4.427, -7.851], [-0.041, 1.802, -7.868], [0.074, 7.1, -7.864], [3.049, 7.076, -7.841], [4.608, 4.471, -7.81], [6.163, 1.804, -7.758], [-1.488, 7.976, -7.312], [4.596, 2.709, -7.298], [1.542, 2.652, -7.292], [9.202, 0.007, -7.287], [0.032, 5.35, -7.251], [6.148, 5.303, -7.246], [6.164, -0.006, -7.196], [3.074, 5.311, -7.161], [7.687, 2.681, -7.143], [0.006, -0.002, -5.372], [7.698, 2.672, -5.293], [6.17, 5.333, -5.345], [-1.526, 7.989, -5.387], [1.545, 2.655, -5.378], [0.009, 5.324, -5.348], [1.548, 8.001, -5.308], [4.602, 2.661, -5.367], [3.068, 5.328, -5.296], [3.079, 7.11, -4.711], [6.141, 1.778, -4.712], [4.618, 4.435, -4.725], [-3.065, 7.108, -4.736], [0.012, 1.771, -4.72], [-1.528, 4.453, -4.706], [0.009, 7.105, -4.725], [3.082, 1.771, -4.736], [1.536, 4.43, -4.715], [3.077, 7.105, -2.831], [6.153, 1.776, -2.831], [4.615, 4.441, -2.831], [-3.077, 7.105, -2.831], [0.0, 1.776, -2.831], [-1.538, 4.441, -2.831], [0.0, 7.105, -2.831], [3.077, 1.776, -2.831], [1.538, 4.441, -2.831], [1.538, 6.217, -2.204], [4.615, 0.888, -2.204], [3.077, 3.553, -2.204], [4.615, 6.217, -2.204], [7.692, 0.888, -2.204], [6.153, 3.553, -2.204], [-1.538, 6.217, -2.204], [1.538, 0.888, -2.204], [0.0, 3.553, -2.204], [1.538, 6.217, -0.317], [4.615, 0.888, -0.317], [3.077, 3.553, -0.317], [4.615, 6.217, -0.317], [7.692, 0.888, -0.317], [6.153, 3.553, -0.317], [-1.538, 6.217, -0.317], [1.538, 0.888, -0.317], [0.0, 3.553, -0.317], [0.0, 0.0, 0.314], [7.692, 2.664, 0.314], [6.153, 5.329, 0.314], [-1.538, 7.993, 0.314], [1.538, 2.664, 0.314], [0.0, 5.329, 0.314], [1.538, 7.993, 0.314], [4.615, 2.664, 0.314], [3.077, 5.329, 0.314], [0.0, 0.0, 2.206], [7.692, 2.664, 2.206], [6.153, 5.329, 2.206], [-1.538, 7.993, 2.206], [1.538, 2.664, 2.206], [0.0, 5.329, 2.206], [1.538, 7.993, 2.206], [4.615, 2.664, 2.206], [3.077, 5.329, 2.206], [1.538, 6.217, 2.831], [4.615, 0.888, 2.831], [3.077, 3.553, 2.831], [4.615, 6.217, 2.831], [7.692, 0.888, 2.831], [6.153, 3.553, 2.831], [-1.538, 6.217, 2.831], [1.538, 0.888, 2.831], [0.0, 3.553, 2.831], [1.538, 6.212, 4.733], [4.609, 0.892, 4.733], [3.068, 3.55, 4.724], [4.619, 6.216, 4.708], [7.697, 0.893, 4.733], [6.153, 3.558, 4.708], [-1.543, 6.216, 4.708], [1.539, 0.898, 4.724], [0.007, 3.549, 4.724], [3.089, 7.1, 5.337], [6.152, 1.792, 5.337], [4.606, 4.437, 5.327], [-3.077, 7.117, 5.327], [0.009, 1.783, 5.375], [-1.53, 4.438, 5.326], [-0.013, 7.099, 5.337], [3.067, 1.784, 5.376], [1.538, 4.431, 5.376], [-1.528, 4.438, 7.196], [4.604, 4.437, 7.198], [-3.077, 7.12, 7.198], [6.152, 1.801, 7.226], [3.095, 7.097, 7.226], [-0.02, 7.097, 7.226], [1.538, 4.426, 7.296], [3.06, 1.788, 7.298], [0.015, 1.788, 7.295], [1.537, 7.996, 7.742], [-3.077, 5.332, 7.758], [-0.014, 5.311, 7.883], [3.088, 5.31, 7.884], [3.051, 0.002, 7.886], [0.024, 0.002, 7.882], [4.602, 2.689, 7.885], [-1.527, 2.69, 7.881], [1.537, 2.668, 8.028], [1.536, 7.996, 9.578], [6.153, 5.333, 9.565], [-0.032, 5.314, 9.803], [3.106, 5.315, 9.804], [4.615, 2.704, 9.806], [-1.57, 7.979, 9.807], [-4.585, 7.979, 9.802], [-1.538, 2.705, 9.801], [1.538, 2.668, 10.025], [0.019, 7.118, 10.205], [3.056, 7.121, 10.199], [6.156, 1.758, 10.198], [-1.662, 4.516, 10.462], [4.739, 4.518, 10.466], [-3.079, 6.965, 10.466], [3.181, 1.719, 10.614], [1.537, 4.567, 10.613], [-0.105, 1.719, 10.604], [1.539, 8.005, 11.796], [-3.083, 5.341, 12.468], [1.539, 2.669, 12.47], [6.128, 2.647, 12.642], [-0.741, 6.696, 12.663], [3.804, 6.68, 12.658], [3.781, 1.38, 13.01], [1.53, 5.255, 13.008], [-0.72, 1.383, 12.985], [1.533, 0.037, 13.968], [3.81, 3.992, 14.011], [-0.756, 3.996, 13.96], [1.517, 7.992, 14.342], [3.848, 6.67, 15.118], [6.155, 2.67, 15.095], [-0.788, 6.658, 15.127], [1.539, 2.675, 14.949], [3.817, 1.355, 15.838], [1.539, 5.307, 15.843], [-0.734, 1.362, 15.786], [-3.089, 5.328, 15.679], [6.175, 0.01, 16.871], [3.862, 4.023, 16.687], [1.528, -0.03, 16.616], [-0.797, 4.017, 16.604], [1.548, 2.67, 17.527], [-0.746, 6.686, 17.665], [6.141, 2.675, 17.62], [3.849, 6.649, 17.658], [3.877, 1.356, 18.493], [1.556, 5.354, 18.506], [-0.797, 1.32, 18.401], [-3.058, 5.329, 18.391], [-0.738, 4.007, 19.197], [1.554, 0.01, 19.216], [3.849, 3.993, 19.381], [6.132, 0.001, 19.491], [1.551, 2.659, 20.086], [-0.835, 6.634, 20.252], [6.202, 2.729, 20.176], [3.877, 6.643, 20.241]]}}], "notes_on_the_results": {"notes": ["in its cell the two crystals have mixed, so the interface isn't abrupt: the barrier there is that of the mixed layer found, and not of the contact's own crystal and face, and the interface energy includes the heat of that reaction, as far as this thin cell and short search let it go", "the search could add or remove atoms at the chemical potentials given, as if from a reservoir, and the interface energy includes what that gained; had the two crystals been their only source, with pure elements left over, the same cells would give 1.55 J/m², or less if those elements reacted in turn"]}, "run_times": ["structure search with the learned potential PET-MAD, 2 runs (189 to 212 atoms): 877 to 973 s each on 16 vCPUs (AMD EPYC).", "r²SCAN relaxation in our DFT code (212 atoms): 135 s on 16 vCPUs (AMD EPYC).", "r²SCAN single point in our DFT code (212 atoms): 1,057 s on 16 vCPUs (AMD EPYC)."]}